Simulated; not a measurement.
{"formula": "Ni3Pt2Sn4", "space_group": "P3m1", "property": "relaxed structure and formation energy", "method": {"name": "r²SCAN", "program": "our DFT code", "known_error": "On alloys and other crystals with few anions or none in our tests, it missed measured formation enthalpies by 0.05 eV per atom and volumes by 1.5% on average. Its competing phases and elements may have used any of our builds. Put on one zero, their energies agreed within 0.13 meV per atom in nine of ten, but about one magnetic run in fifty ended in another state."}, "notes": ["A learned potential took the relaxation's first steps, and DFT finished it. No distortion of lower symmetry was looked for, except any that an order of spins or orbitals brings, so the crystal may be unstable against one.", "The values with spin–orbit coupling rest on a further run, with no atom moved. All the others leave it out. In our tests on six compounds, our DFT code and VASP differed by 0.01 eV per atom on average in the coupling's effect on the formation energy.", "The hull is built from a list of measured and predicted phases of these elements, in the same method. Most of those were relaxed by a learned potential and then loosely by DFT, which in a few left the potential's cell as it was.", "In our tests the cohesive energies of 22 transition metals missed by 0.4 eV per atom on average, and a compound carries its elements' errors in proportion.", "The states at the Fermi level are averaged over about 0.1 eV.", "A label such as Ni1 counts that element's sites, in the structure's order.", "The formation energy is relative to ferromagnetic fcc Ni, fcc Pt and grey Sn.", "Our list of phases has no other structure of this formula, so none was compared.", "The relaxed crystal is itself among the listed phases, one from the Materials Project.", "r²SCAN puts grey tin, the reference for Sn, about 0.1 eV per atom too far below white tin, the metal (against the real difference in Mehl et al., arXiv:2010.07168). So a metal's formation energy can be about 0.1 eV too high for each Sn atom, as our fit to measured intermetallics also finds, with a wide scatter. That changes its energy above the hull only where elemental Sn is a competing phase."], "structure": {"cell": {"a": 4.165, "c": 10.446}, "sites": [["Ni", "1a", 0, 0, 0], ["Ni", "1a", 0, 0, 0.4997], ["Ni", "1b", "1/3", "2/3", 0.6194], ["Pt", "1a", 0, 0, 0.2479], ["Pt", "1a", 0, 0, 0.7531], ["Sn", "1b", "1/3", "2/3", 0.3717], ["Sn", "1b", "1/3", "2/3", 0.8853], ["Sn", "1c", "2/3", "1/3", 0.1149], ["Sn", "1c", "2/3", "1/3", 0.6113]], "relaxed_in": "r²SCAN", "before_relaxation": {"source": "a calculated one from the Materials Project", "space_group": "P3m1", "cell": {"a": 4.212, "c": 10.62}, "sites": [["Ni", "1a", 0, 0, 0], ["Ni", "1a", 0, 0, 0.4992], ["Ni", "1b", "1/3", "2/3", 0.6182], ["Pt", "1a", 0, 0, 0.2472], ["Pt", "1a", 0, 0, 0.7537], ["Sn", "1b", "1/3", "2/3", 0.3713], ["Sn", "1b", "1/3", "2/3", 0.8841], ["Sn", "1c", "2/3", "1/3", 0.1157], ["Sn", "1c", "2/3", "1/3", 0.6124]]}}, "values": {"formation_energy_eV_per_atom": -0.351, "energy_above_hull_meV_per_atom": 39, "cohesive_energy_eV_per_atom": 4.61, "band_gap_eV": 0.0, "states_at_fermi_level_per_eV_per_atom": 0.43, "unenhanced_sommerfeld_coefficient_mJ_per_K2_per_mol_of_atoms": 1.0, "density_g_per_cm3": 11.02, "volume_Å3_per_atom": 17.44, "magnetic_order": "none", "formation_energy_with_spin_orbit_eV_per_atom": -0.336, "band_gap_with_spin_orbit_eV": 0.0, "states_at_fermi_level_with_spin_orbit_per_eV_per_atom": 0.43, "dimensions_of_bonding": 3, "is_polar": true, "nearest_neighbours_Å": {"Ni–Sn": 2.41, "Ni–Pt": 2.58}, "neighbours": {"Ni1": "2 Pt at 2.58 and 2.59 Å and 6 Sn at 2.69 Å", "Ni2": "2 Pt at 2.63 and 2.65 Å, 6 Sn (3 at 2.67 and 3 at 2.75 Å) and 3 Ni at 2.71 Å", "Ni3": "5 Sn (3 at 2.41, 1 at 2.59 and 1 at 2.78 Å), 3 Ni at 2.71 Å and 3 Pt at 2.78 Å", "Pt1": "2 Ni at 2.59 and 2.63 Å and 6 Sn (3 at 2.73 and 3 at 2.78 Å)", "Pt2": "5 Ni (1 at 2.58, 1 at 2.65 and 3 at 2.78 Å) and 6 Sn (3 at 2.77 and 3 at 2.82 Å)", "Sn1": "4 Ni (1 at 2.59 and 3 at 2.75 Å) and 3 Pt at 2.73 Å", "Sn2": "4 Ni (3 at 2.69 and 1 at 2.78 Å), 3 Pt at 2.77 Å and 3 Sn at 3.40 Å", "Sn3": "3 Ni at 2.69 Å, 3 Pt at 2.78 Å and 3 Sn at 3.40 Å", "Sn4": "6 Ni (3 at 2.41 and 3 at 2.67 Å) and 3 Pt at 2.82 Å"}, "lowest_mixture_of_other_formulas": [{"formula": "Ni3Sn2", "space_group": "Pnma", "share_of_atoms": 0.556, "formation_energy_eV_per_atom": -0.215, "structure_is_from": "the Materials Project"}, {"formula": "PtSn", "space_group": "P6_3/mmc", "share_of_atoms": 0.444, "formation_energy_eV_per_atom": -0.607, "structure_is_from": "the Materials Project"}], "energy_above_that_mixture_meV_per_atom": 39}, "notes_on_the_results": {"notes": ["No lower state came from starting with parallel spins."]}, "run_times": {"relaxation_and_ground_state": ["Our DFT code, r²SCAN single point, 5 runs (9 atoms): from 8 s (243 k-points, light settings) to 21 s (243 k-points, spin-polarised, light settings) on 4 vCPUs, summing to 85 s.", "Our DFT code, r²SCAN relaxation (9 atoms, 243 k-points, 5 steps): 28 s on 4 vCPUs (AMD EPYC).", "Our DFT code, r²SCAN single point with band energies (9 atoms, 400 k-points, bands at 192 k-points): 34 s on 4 vCPUs (AMD EPYC 9R45).", "Our DFT code, r²SCAN single point with density of states (9 atoms, 144 k-points, 1,152-point k-mesh for the density of states): 32 s on 4 vCPUs (Intel Xeon 6975P-C).", "Our DFT code, r²SCAN+SOC single point with density of states (9 atoms, 144 k-points, 1,152-point k-mesh for the density of states): 51 s on 4 vCPUs (Intel Xeon 6975P-C).", "Together these used 15 vCPU-minutes."]}}